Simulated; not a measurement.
{"material": "amorphous SiO₂/largely crystalline HfO₂ with an oxide layer of 75% Ba and 25% Eu", "family": "dipole layers between amorphous silica and largely crystalline hafnia", "design": {"dopant": "Eu", "codopant": "Ba", "share": 75}, "added_cations_1e14_per_cm2": {"Ba": 5.44, "Eu": 1.81}, "method": "Learned potentials made this structure. NEP89 quenched the two films, and PET-MAD relaxed them, and then, with every mass set to 25 u, melted the middle of the stack at 5000 K, held it at 3200 K for 4.5 ps, cooled it to 1400 K in 9 ps and then to 100 K, and relaxed it. r²SCAN in VASP at 420 eV (PAW, Γ point, dipole correction) then relaxed it for up to 12 steps, towards 0.12 eV/Å. Atoms tagged 0 stayed where the potentials put them, and those tagged 2 moved as one body. A threshold shift is the vacuum step of a blank, which is the same stack with a layer of HfO₂, less this stack's. The learned potential is poor for open 4f shells, so it melted Y in place of Eu, and only the DFT relaxation tells the two apart. There Eu is trivalent, with its 4f electrons held in the core, so their levels are left out of the gap. Our DFT code has no PAW file of Eu, Gd or Yb with 4f in the core, so VASP calculated these cells. The undoped ones are our DFT code's.", "check_against_measurements": "This method missed its check: for six elements, differences between mean shifts were 0.32 V off, where 0.25 was allowed and predicting no change gives 0.44. That supports a large change's direction, and not its size. The other quantities are unchecked. No measured shift was compared for Ba. No measured shift was compared for Eu.", "limits": "There is no silicon channel, gate metal or fixed charge, and the layer was put at the interface by hand. The potentials have no explicit long-range electrostatics. PET-MAD's energies favour large dipoles more than r²SCAN's do, so it probably exaggerates differences between layers. The slab's free faces can set its gap. The melt's height is fixed by an assumed volume for each oxide, which the added thickness mostly repeats.", "note": "This is one small glass. Its step scatters from glass to glass by 0.6 to 1.2 V, depending on the layer, so only the mean of many is a prediction. A state's shares are of its weight inside VASP's PAW spheres, and another division would give other shares.", "zero_of_the_shifts": "The blank only adds HfO₂ to HfO₂, which should shift nothing, yet its vacuum step lies 0.26 ± 0.05 V from that of the stack with no layer, for an unknown cause. So the zero of these shifts is unsure by about that much, and those from the blank were mostly more negative than the measured ones.", "threshold_shift_of_all_cells_V": {"mean": -1.198, "standard_error": 0.086, "cells": 127, "mean_from_the_stack_with_no_layer": -0.934}, "r2SCAN": {"vacuum_step_hafnia_less_silica_eV": -0.363, "slab_gap_eV": 3.61, "highest_filled_state_shares": {"O": 0.93, "Si": 0.0, "Hf": 0.05, "Ba": 0.02, "Eu": 0.0}, "lowest_empty_state_shares": {"O": 0.29, "Si": 0.0, "Hf": 0.29, "Ba": 0.19, "Eu": 0.23}, "threshold_shift_V": -1.026, "largest_force_left_eV_per_angstrom": 0.578, "dopants": {"Ba": {"effective_coordination_number": 5.68, "oxygen_bond_angstrom": 2.718, "share_of_its_oxygens_on_Si": 0.5, "share_of_its_oxygens_on_Hf": 0.54}, "Eu": {"effective_coordination_number": 4.61, "oxygen_bond_angstrom": 2.256, "share_of_its_oxygens_on_Si": 0.38, "share_of_its_oxygens_on_Hf": 0.5}}, "Si_O_Si_bridges": 43, "oxygens_on_one_Si": 10, "O_O_bonds": 0}, "structure_from_the_learned_potentials": {"cell_angstrom": [10.5, 10.5, 30.0], "elements": "O O O Si O O Si Si O O O O O O Si O O Si Si O O O Si O O Si Si Si Si O O O Si Si O O O O O O O O O Si O Si O O O O O O Si Si Si O Si O Si O Si O O Si O Si Si O O O O O O O Hf O O O Hf O O O Hf O O O O Hf Hf Hf O Hf Hf Hf O Hf Hf O Hf O Hf Hf O O O Hf Hf O O O O O Hf O O O Hf O O O Hf Hf O Hf O Hf Hf O O O O O O O O O Hf O O O O O O O Ba Eu Ba O O O O Ba O Ba Eu O O O Ba O Ba", "tags": "00101011101100111000011000001111010101111000110011001100011111110000110021212221121112122211212111211121221221111212221222212111111222112222121211111111111111111", "positions_angstrom": [[1.993, 1.491, 9.021], [4.124, 2.274, 7.624], [2.327, 8.857, 12.385], [9.264, 4.665, 6.099], [8.452, 9.084, 10.369], [5.684, 2.677, 5.592], [4.793, 9.995, 9.652], [3.73, 4.234, 11.279], [7.981, 1.086, 10.278], [8.797, 4.752, 7.654], [7.127, 7.954, 12.533], [0.792, 5.713, 9.761], [2.145, 7.383, 8.084], [10.11, 0.345, 8.776], [6.562, 5.297, 10.736], [10.221, 9.141, 12.686], [3.545, 3.537, 9.85], [0.971, 0.713, 8.013], [4.201, 2.12, 6.018], [4.209, 0.537, 5.656], [8.827, 8.846, 6.109], [3.648, 3.116, 12.461], [8.645, 10.381, 9.373], [0.707, 1.694, 6.73], [6.186, 9.282, 6.088], [2.077, 8.446, 6.851], [9.853, 7.606, 6.419], [4.667, 9.713, 6.477], [4.626, 1.918, 12.965], [3.98, 0.448, 12.6], [7.607, 4.611, 11.798], [6.564, 4.463, 9.336], [0.854, 7.152, 9.048], [8.877, 3.632, 11.468], [7.365, 2.613, 7.723], [5.037, 5.193, 11.337], [4.688, 10.034, 8.065], [3.318, 9.913, 10.281], [0.656, 6.748, 12.333], [0.81, 8.248, 10.267], [1.46, 0.803, 11.826], [10.065, 7.369, 8.045], [2.804, 2.816, 5.445], [7.881, 3.848, 8.641], [5.401, 0.949, 10.053], [0.245, 3.321, 16.347], [1.689, 9.894, 7.456], [1.978, 3.761, 7.722], [10.306, 4.396, 11.788], [7.112, 6.731, 10.282], [3.549, 8.567, 6.176], [7.71, 10.076, 8.112], [2.691, 10.331, 11.726], [0.888, 5.508, 11.357], [2.926, 2.761, 8.591], [8.186, 3.61, 5.426], [1.425, 3.113, 6.337], [5.763, 8.865, 10.277], [6.572, 1.106, 11.137], [6.796, 10.477, 12.239], [7.13, 8.223, 10.958], [8.952, 2.346, 12.418], [5.998, 2.316, 12.108], [0.831, 8.318, 11.931], [9.304, 6.249, 5.683], [7.235, 2.443, 6.101], [7.643, 9.903, 6.502], [7.726, 0.898, 5.81], [8.891, 3.455, 9.853], [2.384, 5.021, 11.696], [0.268, 4.088, 5.766], [0.856, 7.983, 5.868], [8.367, 4.86, 24.521], [4.18, 10.086, 18.865], [1.823, 3.107, 24.145], [9.663, 3.089, 19.165], [8.364, 1.361, 24.517], [0.351, 10.108, 22.76], [9.738, 8.358, 23.046], [4.298, 2.998, 18.847], [9.314, 10.045, 18.74], [0.349, 3.11, 22.758], [5.489, 8.305, 19.284], [5.964, 1.159, 17.143], [6.984, 4.848, 20.626], [3.074, 10.115, 22.562], [6.657, 8.381, 16.469], [1.823, 10.108, 24.148], [1.824, 6.607, 24.141], [7.074, 6.608, 24.149], [7.009, 1.348, 20.668], [2.893, 3.216, 20.362], [4.489, 8.36, 23.044], [2.858, 10.174, 20.379], [3.118, 8.36, 24.514], [8.085, 10.076, 20.497], [8.07, 6.581, 20.461], [6.937, 8.305, 20.764], [7.07, 3.108, 24.146], [6.688, 9.988, 18.995], [8.132, 3.124, 20.462], [0.266, 4.899, 19.208], [0.674, 1.359, 24.573], [1.451, 6.697, 18.81], [3.118, 4.858, 24.512], [9.737, 1.358, 23.046], [0.134, 1.235, 19.071], [5.926, 8.362, 24.574], [5.599, 3.107, 22.756], [4.22, 1.334, 20.866], [9.511, 1.187, 20.867], [7.985, 0.275, 14.904], [5.624, 1.368, 19.159], [3.076, 6.61, 22.558], [1.724, 8.38, 20.725], [5.602, 6.61, 22.759], [4.485, 1.358, 23.046], [0.676, 4.861, 24.571], [9.5, 8.414, 20.899], [8.325, 10.109, 22.563], [7.072, 10.108, 24.146], [9.735, 4.859, 23.046], [8.368, 8.358, 24.519], [5.594, 4.771, 19.027], [0.676, 8.356, 24.572], [2.845, 6.604, 20.446], [0.285, 8.342, 19.329], [10.466, 4.74, 17.147], [1.681, 4.944, 20.768], [1.843, 3.672, 18.67], [4.243, 4.857, 20.787], [8.324, 6.608, 22.563], [0.352, 6.608, 22.752], [5.925, 4.858, 24.571], [4.159, 6.665, 18.869], [9.475, 4.943, 20.894], [4.488, 4.858, 23.042], [5.923, 1.358, 24.572], [3.07, 3.104, 22.559], [3.116, 1.36, 24.522], [4.243, 8.365, 20.883], [8.321, 3.112, 22.562], [1.732, 1.463, 20.313], [5.604, 10.109, 22.753], [2.933, 5.413, 16.846], [8.827, 0.153, 12.945], [5.63, 9.059, 14.035], [9.407, 6.725, 18.889], [5.605, 4.871, 17.022], [6.696, 6.63, 18.89], [0.344, 1.849, 17.156], [7.83, 6.204, 16.638], [6.852, 3.099, 18.861], [7.06, 2.771, 15.333], [7.596, 10.169, 16.931], [9.611, 3.211, 15.219], [1.765, 3.426, 15.686], [1.38, 9.999, 18.782], [3.249, 1.53, 16.734], [4.748, 1.941, 14.543], [1.037, 2.71, 13.313]]}, "structure_after_r2SCAN": {"cell_angstrom": [10.5, 10.5, 30.0], "elements": "O O O Si O O Si Si O O O O O O Si O O Si Si O O O Si O O Si Si Si Si O O O Si Si O O O O O O O O O Si O Si O O O O O O Si Si Si O Si O Si O Si O O Si O Si Si O O O O O O O Hf O O O Hf O O O Hf O O O O Hf Hf Hf O Hf Hf Hf O Hf Hf O Hf O Hf Hf O O O Hf Hf O O O O O Hf O O O Hf O O O Hf Hf O Hf O Hf Hf O O O O O O O O O Hf O O O O O O O Ba Eu Ba O O O O Ba O Ba Eu O O O Ba O Ba", "tags": "00101011101100111000011000001111010101111000110011001100011111110000110021212221121112122211212111211121221221111212221222212111111222112222121211111111111111111", "positions_angstrom": [[1.993, 1.491, 9.021], [4.124, 2.274, 7.624], [2.447, 8.873, 12.39], [9.264, 4.665, 6.099], [8.46, 9.118, 10.412], [5.684, 2.677, 5.592], [4.824, 10.035, 9.656], [3.854, 4.141, 11.28], [8.126, 1.118, 10.273], [8.797, 4.752, 7.654], [7.046, 8.009, 12.577], [0.827, 5.701, 9.733], [2.145, 7.383, 8.084], [10.11, 0.345, 8.776], [6.588, 5.357, 10.715], [10.303, 8.804, 12.857], [3.66, 3.401, 9.871], [0.971, 0.713, 8.013], [4.201, 2.12, 6.018], [4.209, 0.537, 5.656], [8.827, 8.846, 6.109], [3.876, 3.18, 12.594], [8.66, 10.368, 9.355], [0.707, 1.694, 6.73], [6.186, 9.282, 6.088], [2.077, 8.446, 6.851], [9.853, 7.606, 6.419], [4.667, 9.713, 6.477], [4.859, 1.939, 12.986], [3.991, 0.574, 12.666], [7.639, 4.709, 11.796], [6.588, 4.517, 9.316], [0.854, 7.152, 9.048], [8.913, 3.731, 11.481], [7.365, 2.613, 7.723], [5.057, 5.22, 11.273], [4.688, 10.034, 8.065], [3.361, 10.079, 10.33], [1.071, 6.645, 12.384], [0.832, 8.201, 10.317], [1.377, 0.716, 11.959], [10.065, 7.369, 8.045], [2.804, 2.816, 5.445], [7.881, 3.848, 8.641], [5.572, 0.926, 10.002], [1.031, 3.591, 16.31], [1.689, 9.894, 7.456], [1.978, 3.761, 7.722], [10.323, 4.494, 11.796], [7.127, 6.798, 10.285], [3.549, 8.567, 6.176], [7.71, 10.076, 8.112], [2.739, 10.384, 11.805], [1.001, 5.455, 11.314], [2.926, 2.761, 8.591], [8.186, 3.61, 5.426], [1.425, 3.113, 6.337], [5.748, 8.878, 10.289], [6.707, 1.122, 11.117], [6.998, 10.568, 12.264], [7.094, 8.267, 11.014], [9.005, 2.501, 12.491], [6.1, 2.377, 11.967], [0.991, 8.217, 11.987], [9.304, 6.249, 5.683], [7.235, 2.443, 6.101], [7.643, 9.903, 6.502], [7.726, 0.898, 5.81], [8.885, 3.491, 9.872], [2.408, 4.759, 11.582], [0.268, 4.088, 5.766], [0.856, 7.983, 5.868], [9.466, 5.185, 24.367], [5.22, 10.448, 18.671], [2.922, 3.432, 23.991], [10.744, 3.405, 19.102], [9.464, 1.686, 24.363], [1.45, 10.434, 22.606], [10.836, 8.683, 22.892], [5.331, 3.334, 18.706], [10.383, 10.351, 18.658], [1.448, 3.435, 22.604], [6.647, 8.602, 18.928], [7.003, 1.516, 17.011], [8.055, 5.163, 20.518], [4.173, 10.44, 22.408], [7.371, 8.781, 16.94], [2.922, 10.434, 23.993], [2.922, 6.932, 23.987], [8.173, 6.933, 23.995], [8.103, 1.707, 20.566], [3.962, 3.549, 20.227], [5.588, 8.685, 22.89], [3.986, 10.451, 20.227], [4.216, 8.685, 24.359], [9.145, 10.397, 20.385], [9.146, 6.888, 20.328], [8.044, 8.604, 20.494], [8.169, 3.433, 23.992], [7.725, 10.42, 18.941], [9.18, 3.463, 20.346], [1.333, 5.224, 19.111], [1.774, 1.684, 24.419], [2.533, 6.998, 18.668], [4.217, 5.183, 24.358], [10.836, 1.684, 22.892], [1.18, 1.538, 19.03], [7.025, 8.687, 24.42], [6.698, 3.432, 22.602], [5.322, 1.646, 20.723], [10.602, 1.488, 20.757], [8.603, 0.242, 14.661], [6.684, 1.724, 19.065], [4.175, 6.935, 22.404], [2.819, 8.688, 20.571], [6.701, 6.935, 22.605], [5.584, 1.683, 22.892], [1.775, 5.186, 24.417], [10.594, 8.736, 20.773], [9.424, 10.434, 22.408], [8.172, 10.434, 23.992], [10.834, 5.184, 22.892], [9.467, 8.684, 24.365], [6.657, 5.093, 18.898], [1.776, 8.681, 24.418], [3.975, 6.949, 20.276], [1.37, 8.65, 19.217], [11.4, 5.044, 17.075], [2.788, 5.265, 20.604], [2.874, 3.955, 18.509], [5.334, 5.181, 20.634], [9.423, 6.934, 22.409], [1.451, 6.933, 22.598], [7.024, 5.183, 24.416], [5.251, 6.94, 18.676], [10.562, 5.281, 20.767], [5.587, 5.183, 22.888], [7.022, 1.683, 24.418], [4.17, 3.429, 22.405], [4.215, 1.685, 24.368], [5.342, 8.691, 20.667], [9.42, 3.437, 22.408], [2.854, 1.779, 20.141], [6.703, 10.435, 22.599], [3.905, 5.602, 16.705], [9.267, 0.192, 12.594], [6.282, 9.438, 14.429], [10.493, 7.044, 18.775], [6.662, 5.132, 16.848], [7.804, 6.842, 18.742], [1.19, 2.101, 17.068], [8.933, 6.453, 16.527], [7.9, 3.43, 18.747], [7.661, 3.027, 15.083], [8.662, 10.562, 16.871], [10.234, 3.49, 15.344], [2.457, 3.647, 15.487], [2.44, 10.318, 18.646], [3.999, 1.771, 16.829], [5.284, 1.853, 14.504], [1.249, 2.831, 13.364]]}, "run_times": ["melt and quench of 2 cells with the learned potential PET-MAD, 64 runs (161 atoms): 1,944 to 5,264 s each on 4 vCPUs (AMD EPYC, Intel Xeon).", "r²SCAN relaxation in VASP, 128 runs (161 atoms): 1,142 to 6,429 s each on 16 vCPUs (AMD EPYC, Intel Xeon).", "HSE06 single point in VASP, 4 runs (161 atoms): 1,401 to 2,580 s each on 16 vCPUs (AMD EPYC)."]}